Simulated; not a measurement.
{"film": "amorphous In–Ga–Zn oxide (In:Ga:Zn = 1:3:6)", "defect": "one added H", "method": "Plane-wave PAW DFT in VASP 6.6.1, with the potentials In_d, Ga_d_GW, Zn, O and H, at 450 eV, in a periodic amorphous cell of about 72 metal atoms, made self-consistent at the one k-point (¼, ¼, ¼). Each run begins with a rough one in PBEsol, which in a charged cell gives a BRMIX warning, as it starts from neutral atoms. Every run is a single point at a structure that r²SCAN relaxed in our DFT code, in a cell that a learned potential had quenched. A defect's structure is a minimum from a search about one site. It needn't be the lowest there, nor its charge the stable one. The cell has one defect for about 100 O, and a uniform background cancels any charge. Its O are matched to the perfect film's by the least movement, which also names any vacant site, and a distance from the defect is from the nearest of that site and its H. r²SCAN and LAK are meta-GGAs, and HSE06 is a screened hybrid. A quadrupole coupling, as NMR sees it, is C_Q = eQV_zz/h, where V_zz is the largest principal value in size of the electric field gradient at the nucleus, with the atoms at rest and no spin. η is that tensor's asymmetry, from 0 to 1, and near 1 the sign of C_Q means little. Q is 2.85783 for ²H, −25.58 for ¹⁷O, 772 for ¹¹⁵In, 107 for ⁷¹Ga and 122 for ⁶⁷Zn, in mb (Pyykkö, Mol. Phys. 116, 1328, 2018), the last good to 8%. The cores are frozen, so their polarisation is left out. The atoms described are any H, any hydroxyl's O, the nearest metal to any H on metal and, where electrons are trapped, the nearby metal or pair of metals whose spheres gain most s electrons in r²SCAN. Beside an H, those must also match the metals that hold the electrons in our DFT code. If that leaves no O or no metal, the most changed one is added, which is that within 4 Å whose 1s level the defect moves most, up or down. In, Ga and Zn count as bonded to O within 2.65, 2.35 and 2.5 Å, and to H within 2.45, 2.2 and 2.25, and H to O within 1.3.", "film's_making": "The film is modelled by 8 cubic, periodic and stoichiometric cells of 154 atoms, with no surface and no hydrogen of their own. A learned potential cooled each from a melt, at 10 K/ps from 1,900 to 700 K, at no pressure. r²SCAN relaxed the cells to zero pressure, though a cube keeps a shear stress of about 1 GPa, and aged them: it put a vacancy (neutral, and +2) or a proton at each O, or a hydride beside each metal atom, relaxed, undid that and relaxed again, and kept any form that was over 0.04 eV lower with no O–O or metal–metal bond. A wider search can still find lower ones. A sputtered or ALD film isn't made so, and its structure may differ.", "known_errors": "Against PySCF's r²SCAN with all electrons in 11 small molecules, the gradients at In, Ga and Zn were on average 10 to 12% too small with the usual potentials, and 2 to 4% with semicore ones, which free the next s and p shells. With either they were about 4% too small at O, and 3% too large at H. In four cells of amorphous InGaZnO₄, semicore potentials raised In's by 10%, Ga's by 9% and Zn's by 4%. No value here is corrected for that. In five defects' cells with the usual potentials, a cutoff of 600 eV or four k-points moved an element's in r²SCAN by under 1% on average. No larger cell was tried, and no second code has repeated a film.", "lab_check": "Against seven measured couplings of Zn, Ga and O in crystalline oxides and hydroxides, r²SCAN's median miss was 20%, which misses our bar of 15%, LAK's 20% and HSE06's 18%. r²SCAN's were 20 to 26% too small at three Ga, 43% at the one Zn, and up to 17% too large at three O. With semicore potentials, which we tried afterwards, its median miss was 18%. We found none at In or H, or in a film.", "series": "Quadrupole couplings: added H atoms in amorphous In–Ga–Zn oxide (In:Ga:Zn = 1:3:6)", "cell": {"name": "cell 6, site 73", "atoms_with_no_defect": "In7 Ga21 Zn42 O84", "side_Å": 12.43, "film's_density_g/cm³": 5.44}, "charge": "−1", "hydrogen_is": "H on metal", "atoms_within_4_Å_of_the_defect_or_described_below,_by_their_numbers_in_this_cell,_xyz_in_Å": "H 154: 0.00 0.00 0.00; Zn 58: 0.10 -1.57 -0.61; Ga 9: -1.60 0.59 -0.38; O 85: -1.93 -1.23 -0.87; O 75: -0.87 2.24 0.54; Zn 61: 1.74 -0.45 1.71; O 117: 1.90 -1.80 0.32; O 133: 0.07 0.11 2.66; O 140: -1.25 1.31 -2.09; Zn 62: -0.03 2.66 -1.16; O 141: 1.82 2.10 -1.10; Zn 55: 0.00 2.08 2.28; O 73: 0.52 -1.61 -2.58; O 125: -3.27 1.07 0.20; O 113: -0.23 -3.44 0.05; O 142: 3.38 0.48 0.84; Zn 42: -0.44 0.36 -3.59; Zn 39: -1.71 -0.67 3.19; Zn 50: 3.52 -1.04 -0.39; Zn 29: 2.92 2.46 0.45; Ga 19: 2.68 1.33 -2.45; O 110: 1.91 2.71 2.08; O 143: 3.25 -0.41 -2.24", "about_this_form": ["This form came from a search for H on metal, which usually isn't the lowest at this charge: in r²SCAN a hydroxyl beside a metal–metal bond is often lower."], "nuclei": [{"nucleus": "²H of atom 154", "is": "an H on metal", "neighbours_(and_how_many_O_each_metal_has)": "Zn at 1.69 Å (4 O), Ga at 1.74 Å (4 O); nearest O at 2.45 and 2.46 Å", "C_Q_MHz": {"r²SCAN": -0.043, "LAK": -0.045, "HSE06": -0.044}, "η": {"r²SCAN": 0.94, "LAK": 0.94, "HSE06": 0.94}}, {"nucleus": "¹⁷O of atom 85", "is": "the most changed O within 4 Å", "neighbours_(and_how_many_O_each_metal_has)": "Ga at 1.77 Å (4 O), Ga at 1.91 Å (4 O), Zn at 2.07 Å (4 O)", "from_the_defect_Å": 2.45, "in_the_perfect_film": "Ga at 1.84 Å (4 O), Ga at 1.87 Å (4 O), Zn at 1.96 Å (4 O)", "moved_from_there_Å": 0.46, "in_the_perfect_film_in_r²SCAN": {"C_Q_MHz": 5.35, "η": 0.74}, "C_Q_MHz": {"r²SCAN": -4.26, "LAK": -3.99, "HSE06": -4.44}, "η": {"r²SCAN": 0.93, "LAK": 0.87, "HSE06": 0.94}}, {"nucleus": "⁶⁷Zn of atom 58", "is": "the nearest metal to an H on metal", "neighbours": "O at 2.01, 2.02, 2.04 and 2.07 Å; H at 1.69 Å; nearest metal Ga at 2.76 Å", "from_the_defect_Å": 1.69, "in_the_perfect_film": "O at 1.96, 1.96, 1.98 and 1.99 Å; nearest metal Zn at 2.86 Å", "moved_from_there_Å": 0.18, "in_the_perfect_film_in_r²SCAN": {"C_Q_MHz": 23.3, "η": 0.42}, "C_Q_MHz": {"r²SCAN": 12.1, "LAK": 12.4, "HSE06": 12.6}, "η": {"r²SCAN": 0.45, "LAK": 0.48, "HSE06": 0.47}}], "other_atoms_within_4_Å": {"columns": "the atom (and its neighbours), its distance from the defect in Å, C_Q in MHz in the perfect film in r²SCAN, the same here in r²SCAN, LAK and HSE06, and η here in r²SCAN", "rows": ["Ga 9 (4 O and 1 H, was 4 O) 1.74 18.9 15.6 15.6 16.4 0.86", "O 75 (GaZn3, was GaZn2) 2.46 4.95 3.01 2.96 3.04 0.88", "Zn 61 (4 O) 2.48 20.0 19.5 20.0 20.0 0.80", "O 117 (Zn4) 2.64 -1.71 1.22 1.08 1.32 0.76", "O 133 (Zn4) 2.66 -3.07 -2.82 -2.75 2.86 0.98", "O 140 (GaZn3) 2.76 -2.20 -2.10 -1.95 -2.25 0.60", "Zn 62 (4 O) 2.90 30.6 22.7 23.1 23.1 0.73", "O 141 (GaZn2) 2.99 4.54 4.66 4.34 4.84 0.85", "Zn 55 (4 O) 3.08 -8.9 -7.2 -7.2 -7.4 0.72", "O 73 (Ga2Zn2) 3.09 -3.04 -3.37 -3.24 -3.50 0.89", "O 125 (GaZn2) 3.44 -2.94 -2.71 2.52 -2.91 0.99", "O 113 (GaZn3) 3.45 2.94 2.67 2.52 2.77 0.66", "O 142 (GaZn3) 3.52 -2.03 2.25 2.15 2.32 0.92", "Zn 42 (5 O) 3.63 -17.8 -21.4 -21.7 -22.4 0.60", "Zn 39 (4 O) 3.68 26.4 29.8 30.5 30.2 0.37", "Zn 50 (4 O) 3.69 -15.6 -15.6 -15.8 -16.4 0.39", "Zn 29 (4 O) 3.84 17.9 18.1 18.4 18.9 0.98", "Ga 19 (4 O) 3.87 -16.2 -17.9 -18.0 -19.0 0.70", "O 110 (Zn4) 3.91 2.56 2.40 2.37 2.40 0.65", "O 143 (Ga2Zn) 3.97 4.26 4.26 3.97 4.44 0.70"]}, "run_times": ["r²SCAN ground state, with core levels and field gradients, in VASP, 2 runs (154 to 155 atoms): 434 to 456 s each on 16 vCPUs (AMD EPYC, Intel Xeon).", "LAK ground state, with core levels and field gradients, in VASP (155 atoms): 769 s on 16 vCPUs (AMD EPYC).", "HSE06 ground state, with core levels and field gradients, in VASP (155 atoms): 2,768 s on 16 vCPUs (Intel Xeon)."]}